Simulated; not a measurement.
{"formula": "Rh4Cu3Ge", "space_group": "I4/mmm", "property": "magnetic ordering temperature, exchange couplings and magnons", "method": {"name": "r²SCAN linear response, with a classical Monte Carlo", "program": "The DFT code and UppASD 6.0.2"}, "notes": ["The spins are turned slightly, with all the electrons free to relax, and the energy is mapped on E = −Σ J e·e over pairs of unit vectors, so a positive J favours parallel spins.", "The Curie–Weiss temperature is much rougher than an ordering temperature, and can have the wrong sign where couplings compete.", "A coupling's neighbours are the number of such pairs that an atom of its first site has, on average.", "An element's sites are numbered as they come in the structure."], "caution": "Some of these results are doubtful; see the notes after them.", "values": {"curie_temperature_K": 170, "mean_field_temperature_K": 207, "curie_weiss_temperature_K": 207, "model_keeps_the_order": true, "magnon_bandwidth_meV": 363, "spin_wave_stiffness_meV_Å2": 663, "exchange_stiffness_pJ_per_m": 4.6, "mean_spins_with_what_they_induce_μB": {"Rh": 0.45}, "chief_couplings": [{"pair": "Rh–Rh", "distance_Å": 2.89, "neighbours": 1, "J_meV": 8.8}, {"pair": "Rh–Rh", "distance_Å": 2.96, "neighbours": 4, "J_meV": 5.8}, {"pair": "Rh–Rh", "distance_Å": 3.01, "neighbours": 1, "J_meV": 2.7}, {"pair": "Rh–Rh", "distance_Å": 4.14, "neighbours": 4, "J_meV": 1.3}, {"pair": "Rh–Rh", "distance_Å": 4.18, "neighbours": 2, "J_meV": 1.1}, {"pair": "Rh–Rh", "distance_Å": 4.18, "neighbours": 2, "J_meV": 0.7}, {"pair": "Rh–Rh", "distance_Å": 4.22, "neighbours": 4, "J_meV": 1.2}, {"pair": "Rh–Rh", "distance_Å": 5.15, "neighbours": 4, "J_meV": 1.1}]}, "structure": {"cell": {"a": 4.182, "c": 11.812}, "sites": [["Rh", "8g", 0, 0.5, 0.1224], ["Cu", "2a", 0, 0, 0], ["Cu", "4e", 0, 0, 0.2458], ["Ge", "2b", 0, 0, 0.5]], "relaxed_in": "r²SCAN", "starting_structure": "a calculated one from the Alexandria database"}, "ground_state": {"method": "r²SCAN", "program": "dft", "energy_above_hull_meV_per_atom": 61, "magnetic_order": "ferromagnetic"}, "notes_on_the_results": {"notes": ["In this calculation it is a metal. The moments on Cu1 (0.16 μB) and Cu2 (0.12 μB) count as induced, and not as spins. Induced moments are by Hirshfeld's partitioning.", "All of one atom's couplings add up to: Rh +53.6 meV. The model fades them out between 12 and 24 Å, and each sum is of the faded ones, though the chief couplings are given whole.", "In the model this order is stable against every small turn, so no spiral, canting or other order lies lower.", "Moments this small change their size as they turn, which the model leaves out, so the temperatures may be wrong by a factor of two or more.", "The magnons are from linear spin-wave theory without anisotropy. Their stiffness is the geometric mean of three principal values that run from 610 to 780 meV Å². The higher magnons would be broadened by the electrons' spin flips. The model holds these small moments at a fixed size, so its magnons may be far off.", "The response is on a k-mesh of 864 points, with a smearing of 0.1 eV.", "A metal's distant couplings converge slowly. In our test on 142 metals of up to 16 atoms, by the force theorem, a k-mesh 1.5 times as fine, with the couplings faded out by 36 Å, changed the mean-field temperature by a median 1%. It changed those stiffnesses and magnon speeds that we would give as values by a median 3%, and one in ten by over 14%, and it reversed the order's stability against small turns in 9 of the metals.", "The remaining notes are on the crystal's structure and ground state.", "DFT often gives a metal weak moments that the real one lacks, so this one's may not be real.", "The ground state leaves out spin–orbit coupling, which is strong on Rh, and can change or remove the moments, and with them the order and any gap."]}, "run_times": {"this_property": ["r²SCAN single point (8 atoms, 147 k-points, spin-polarised, light settings): 13 s on 4 vCPUs (Intel Xeon).", "r²SCAN single point with exchange couplings (8 atoms, 864 k-points, spin-polarised): 3.9 min on 8 vCPUs (Intel Xeon).", "UppASD, classical Heisenberg Monte Carlo temperature scan with the model's ground state and spin waves (4 spins and 4,456 couplings per cell, supercells of some thousands of spins): 6.7 min on 4 vCPUs (AMD EPYC).", "Together these used 59 vCPU-minutes."]}}